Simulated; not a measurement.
{"formula": "Y2Si(PO4)2(P2O7)", "space_group": "P2_12_12", "property": "Seebeck coefficient against doping and temperature", "of": {"carriers": "holes"}, "method": {"name": "Boltzmann equation at a constant relaxation time, on HSE06's bands with spin–orbit coupling, as our own script fitted them to its levels and r²SCAN's", "program": "The DFT code and BoltzTraP2 26.3.1", "known_error": "In our only tests with gaps over 1 eV in r²SCAN, on three oxides and TiCoSb, whose gaps reach 2.2 eV, it fell short of all 14 measured coefficients, typically by a third. Our checks add no k-points between the lines that a note describes, so a value can occasionally be off by several times what they show, above all where many bands cross near an edge, as in a supercell."}, "notes": ["Each mass is that of one parabolic band with as many holes and the same conductivity or Seebeck coefficient.", "While one sign of carrier conducts, the coefficient depends on how the relaxation time changes with energy, and not on its length. The second set of values has scattering in proportion to the density of states, which in doped crystals missed measurements by more, nearly always falling short, and sometimes had the wrong sign.", "Doping only moves the Fermi level in the static crystal's bands, which is crude at 10²¹ per cm³. Phonon drag and polarons are left out, and whether the crystal can be so doped or so heated isn't calculated.", "The remaining notes are on the crystal's structure and ground state.", "The gap in r²SCAN is typically 20 to 30% too narrow, by our tests."], "caution": "Some of these results are doubtful; see the notes after them.", "values": {"net_doping_per_cm3": [1e+18, 1e+19, 1e+20, 1e+21], "seebeck_coefficient_microvolt_per_K": {"300 K": [668, 470, 272, 89], "600 K": [739, 540, 343, 152], "900 K": [785, 587, 389, 195]}, "seebeck_coefficient_with_scattering_by_density_of_states_microvolt_per_K": {"300 K": [651, 452, 254, 60], "600 K": [704, 505, 306, 106], "900 K": [742, 544, 346, 146]}, "seebeck_coefficient_by_axis_microvolt_per_K": {"a": {"300 K": [670, 472, 274, 92], "600 K": [736, 538, 340, 146], "900 K": [778, 579, 381, 185]}, "b": {"300 K": [null, null, null, null], "600 K": [null, null, null, null], "900 K": [null, null, null, null]}, "c": {"300 K": [664, 465, 267, 82], "600 K": [742, 544, 346, 161], "900 K": [796, 598, 400, 208]}}, "conductivity_over_relaxation_time_1e18_per_ohm_m_s": {"300 K": [0.0073, 0.073, 0.72, 6.2], "600 K": [0.0054, 0.054, 0.53, 4.5], "900 K": [0.0037, 0.037, 0.37, 3.2]}, "conductivity_over_relaxation_time_by_axis_1e18_per_ohm_m_s": {"a": {"300 K": [0.015, 0.15, 1.4, 13], "600 K": [0.011, 0.11, 1.1, 9.1], "900 K": [0.0073, 0.073, 0.72, 6.2]}, "b": {"300 K": [null, null, null, null], "600 K": [null, null, null, null], "900 K": [null, null, null, null]}, "c": {"300 K": [0.0073, 0.073, 0.72, 5.9], "600 K": [0.0053, 0.053, 0.52, 4.5], "900 K": [0.0038, 0.038, 0.37, 3.3]}}, "fermi_level_below_the_valence_band_top_eV": {"300 K": [-0.15, -0.09, -0.03, 0.07], "600 K": [-0.35, -0.23, -0.11, 0.03], "900 K": [-0.57, -0.4, -0.22, -0.02]}, "conductivity_mass_in_electron_masses": {"300 K": [3.9, 3.9, 3.9, 4.5], "600 K": [5.2, 5.2, 5.3, 6.2], "900 K": [7.6, 7.6, 7.7, 8.7]}, "seebeck_mass_in_electron_masses": {"300 K": [3.9, 3.9, 3.8, 3.1], "600 K": [3.3, 3.3, 3.3, 3.1], "900 K": [3.2, 3.2, 3.2, 3.1]}, "highest_power_factor_over_relaxation_time_1e10_W_per_m_K2_s": {"300 K": 6.8, "600 K": 11, "900 K": 12}, "doping_at_that_power_factor_per_cm3": {"300 K": 3e+20, "600 K": 7e+20, "900 K": 1e+21}, "seebeck_coefficient_at_that_power_factor_microvolt_per_K": {"300 K": 172, "600 K": 182, "900 K": 195}, "gap_of_these_bands_eV": 7.55}, "structure": {"cell": {"a": 7.008, "b": 16.356, "c": 5.461}, "sites": [["Y", "4c", 0.0938, 0.2837, 0.1324], ["Si", "2a", 0, 0, 0.5374], ["P", "4c", 0.088, 0.1692, 0.686], ["P", "4c", 0.1349, 0.4273, 0.6507], ["O", "2b", 0, 0.5, 0.5707], ["O", "4c", 0.0717, 0.0726, 0.7176], ["O", "4c", 0.0773, 0.7922, 0.8308], ["O", "4c", 0.0871, 0.1856, 0.4153], ["O", "4c", 0.093, 0.3981, 0.9033], ["O", "4c", 0.1226, 0.3656, 0.4512], ["O", "4c", 0.1645, 0.97, 0.3504], ["O", "4c", 0.2354, 0.6986, 0.1749]], "relaxed_in": "r²SCAN", "starting_structure": "a calculated one from the Materials Project"}, "ground_state": {"method": "r²SCAN", "program": "dft", "energy_above_hull_meV_per_atom": 11, "magnetic_order": "none"}, "notes_on_the_results": {"notes": ["The bands are r²SCAN's, corrected by a fit to HSE06's own levels at 34 k-points. Near the edges the fit misses a point that is left out of it by about 2 meV, on average.", "The bands have a gap of 7.55 eV, against a gap of 6.42 eV in r²SCAN with spin–orbit coupling.", "The sums count the calculated bands' states within 1.2 eV of the band edges, with BoltzTraP2's limit on the Fermi function's argument (fd._FD_XMAX) set to 60. For the second set, our script finds the mean squared velocity at each energy in bins of 0.005 meV, on up to eight randomly shifted k-meshes.", "BoltzTraP2 interpolated the bands from 377 k-points that symmetry leaves distinct, and misses further points near the edges by about 1 meV. The crystal's lattice planes lie up to 16.4 Å apart, so each k-point near a band edge was put on a line of 16 across the zone, at right angles to those planes. As a check, the sums were repeated with lines of half as many, and with a Fourier series that is smoother from one line to the next, each time with other random shifts. That changes the given tables of Seebeck coefficients and conductivities by 3% or less, with a coefficient's size taken as at least 86 μV/K and at most 500. Any that it changes by over 5%, or doesn't give, is null, as is an axis's coefficient wherever its conductivity is. So is any mass or power factor that rests on one, or itself changes by over 10%, or whose best doping isn't settled. The values along an axis are null wherever it conducts under 2% as well as the best, since the fit's errors of a few meV can exceed the bands' own dispersion along it.", "The values without an axis are for grains of all orientations side by side. It can conduct under 5% as well along b as it does at best, so the coefficient there is of little use.", "The highest power factor is sought among the dopings of 10¹⁷ to 10²¹ per cm³ that give the coefficient the carriers' own sign, and leave the Fermi level within 0.5 eV of the gap. At 900 K it is still rising at one of those limits."]}, "run_times": {"this_property": ["r²SCAN+SOC single point with band energies, 7 runs (44 atoms, 18 k-points): from 42 s (bands at 4 k-points) to 2.1 min (bands at 36 k-points) on 16 vCPUs (AMD EPYC), summing to 9.6 min.", "Gaussian-process model of a hybrid's correction to the bands, 3 runs: 1 to 3 s each on 4 vCPUs (Intel Xeon), summing to 6 s.", "HSE06+SOC single point with band energies, 5 runs (44 atoms, 9 k-points, bands at 6 k-points, light settings): 8.7 to 14 min each on 8 vCPUs (AMD EPYC), summing to 58 min.", "r²SCAN+SOC single point with band energies, 5 runs (44 atoms, 18 k-points): from 2.8 min to 8.1 min (both of those: bands at 56 k-points) on 16 vCPUs (Intel Xeon), summing to 26 min.", "BoltzTraP2, band interpolation and Boltzmann transport, 3 runs (44 atoms, 62 bands): from 58 s to 63 s (both of those: 377 irreducible k-points) on 4 vCPUs (Intel Xeon), summing to 3.0 min.", "Together these used 17 vCPU-hours."]}}